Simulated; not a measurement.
{"formula": "(NH4)2Co[B6O7(OH)6]2·4H2O", "space_group": "P-1", "property": "refractive index and optical absorption", "method": {"name": "r²SCAN+U+rVV10 by independent particles, moved to HSE06's gap, without excitons, local fields, phonons or spin–orbit coupling", "program": "dft", "known_error": "We have no test on magnets, and in our tests on 54 other crystals with direct gaps over 1.2 eV, it missed the refractive index measured below the gap by 3% on average."}, "notes": ["In a magnet one shift for all transitions is crude, and those within an ion's own shell, which colour many such crystals, are missing.", "The onsets share the error of HSE06's gap. In our tests on 44 magnetic insulators of 3d metals, HSE06 missed the measured gap, mostly an edge of absorption, by 0.7 eV on average, and was usually too wide.", "Coordinates of k are in the reciprocal axes of the conventional cell.", "The remaining notes are on the crystal's structure and ground state.", "In our tests on oxides, the gap in r²SCAN with a U missed measured ones by 0.5 eV on average, and was about as often too wide as too narrow.", "r²SCAN+U+rVV10 can choose the wrong magnetic order, or give one to a crystal that really has none."], "caution": "The crystal's structure or ground state is in some doubt; see the notes after the results.", "values": {"refractive_index_at_long_wavelengths": 1.53, "electronic_permittivity": 2.35, "refractive_index_at_589_nm": 1.54, "refractive_index_at_589_nm_by_polarisation": {"at 38° from a": 1.5, "at 27° from c": 1.56, "at 35° from b": 1.56}, "birefringence_at_long_wavelengths": 0.058, "birefringence_at_589_nm": 0.059, "abbe_number": 86, "onset_of_direct_absorption_at_1_per_μm_eV": 6.15, "onset_above_band_gap_eV": 1.01, "onset_of_direct_absorption_at_10_per_μm_eV": 8.67, "direct_absorption_at_589_nm_per_μm": 0, "efficiency_of_an_ideal_solar_cell_0.5_μm_thick_by_direct_absorption_percent": 0.0}, "structure": {"cell": {"a": 7.379, "b": 7.773, "c": 10.872, "alpha": 107.99, "beta": 95.66, "gamma": 89.71}, "sites": [["N", "2i", 0.2722, 0.6375, 0.5982], ["H", "2i", 0.0321, 0.3514, 0.0336], ["H", "2i", 0.1259, 0.0367, 0.6031], ["H", "2i", 0.1145, 0.2966, 0.2592], ["H", "2i", 0.1367, 0.9625, 0.7883], ["H", "2i", 0.1682, 0.6319, 0.6529], ["H", "2i", 0.1991, 0.2689, 0.7782], ["H", "2i", 0.2192, 0.6779, 0.5198], ["H", "2i", 0.2805, 0.1865, 0.1094], ["H", "2i", 0.2804, 0.4578, 0.864], ["H", "2i", 0.3125, 0.9665, 0.8807], ["H", "2i", 0.3256, 0.5112, 0.5644], ["H", "2i", 0.3751, 0.7277, 0.6495], ["H", "2i", 0.3917, 0.4286, 0.0697], ["H", "2i", 0.3902, 0.2916, 0.6339], ["Co", "1a", 0, 0, 0], ["B", "2i", 0.1063, 0.5602, 0.2879], ["B", "2i", 0.1272, 0.892, 0.3519], ["B", "2i", 0.1677, 0.6968, 0.1159], ["B", "2i", 0.3333, 0.0087, 0.2075], ["B", "2i", 0.3588, 0.1416, 0.4464], ["B", "2i", 0.4586, 0.7576, 0.0395], ["O", "2i", 0.0175, 0.7506, 0.0403], ["O", "2i", 0.0558, 0.0505, 0.6775], ["O", "2i", 0.0858, 0.4091, 0.3255], ["O", "2i", 0.1172, 0.5466, 0.1601], ["O", "2i", 0.1194, 0.7231, 0.3825], ["O", "2i", 0.1876, 0.9165, 0.8602], ["O", "2i", 0.2053, 0.115, 0.1479], ["O", "2i", 0.2255, 0.8598, 0.2304], ["O", "2i", 0.2288, 0.0267, 0.4599], ["O", "2i", 0.2849, 0.3651, 0.7807], ["O", "2i", 0.3237, 0.638, 0.0401], ["O", "2i", 0.411, 0.2985, 0.0456], ["O", "2i", 0.422, 0.123, 0.329], ["O", "2i", 0.4341, 0.2815, 0.55], ["O", "2i", 0.4674, 0.9316, 0.1177]], "relaxed_in": "r²SCAN+U+rVV10 (U = 2.3 eV on Co)", "starting_structure": "a measured one from the Crystallography Open Database"}, "ground_state": {"method": "r²SCAN+U+rVV10", "program": "dft", "energy_above_hull_meV_per_atom": 0, "magnetic_order": "ferromagnetic", "kind_of_order_is_decided_in_this_method": false}, "notes_on_the_results": {"notes": ["Every transition is moved up by 1.12 eV, which makes the least direct gap 5.14 eV, as in HSE06. That is also its band gap.", "The transition across r²SCAN+U+rVV10's least direct gap, at the zone-boundary point k = (0.5, −0.5, 0), is forbidden or nearly so: its Kane energy 2|p|²/m is under 0.01 eV. No transition at that point up to 3.0 eV higher has a mean Kane energy of 1 eV.", "Direct absorption that is under 1 per μm, but can still matter in a thick piece, begins at the least direct gap of 5.14 eV.", "Some polarisation reaches 1 per μm at 6.12 eV, and each has done so by 7.10 eV. But they don't all reach it at once until 7.76 eV.", "Up to 12 eV, the mean ε₂, smoothed by 0.1 eV, has a peak of 2.2 at 10.8 eV.", "The remaining notes are on the crystal's structure and ground state.", "The magnetic order is undecided, since the lowest states are too close to rank with confidence. The spins lie 7.4 Å or more apart and hardly couple, so they would be paramagnetic at all but the lowest temperatures."]}, "run_times": {"this_property": ["HSE06 single point with band energies (73 atoms, 12 k-points, bands at 6 k-points, spin-polarised): 3.1 min on 16 vCPUs (Intel Xeon).", "r²SCAN+U+rVV10 single point with independent-particle optics (73 atoms, 90 k-points, 299 bands, k·p interpolation between the k-points, spin-polarised): 5.2 min on 16 vCPUs (Intel Xeon).", "r²SCAN+U+rVV10 single point with independent-particle optics (73 atoms, 90 k-points, 1 k-point for the optics, 108 empty bands, spin-polarised): 7.7 min on 16 vCPUs (Intel Xeon).", "Together these used 4.3 vCPU-hours."]}}